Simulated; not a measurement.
{"formula": "In2CrVO6", "space_group": "R3", "property": "lattice thermal conductivity", "of": {"temperature_K": 600}, "method": {"name": "the phonons' Boltzmann equation with three-phonon, four-phonon and isotope scattering but none by spins, and wave-like tunnelling between branches, on forces from r²SCAN+U", "program": "The DFT code, phono3py 4.13 and FourPhonon 1.3, with our own scripts for the force constants", "known_error": "In our test of r²SCAN near 300 K on 44 crystals that are bonded in three dimensions, it lay typically 13% above single crystals' measured values and 50% above polycrystals', and one in ten was off by a factor of 2. None of those was a metal or a magnet, or held hydrogen."}, "notes": ["The crystal is taken as perfectly ordered, and any mixing of its elements on one kind of site, as in a solid solution, would usually lower the conductivity, and greatly if their masses differ widely.", "The conductivity is a mean over directions, for the perfect lattice as it is at 0 K, whether or not that survives to this temperature.", "The force constants were fitted to the forces in 142 randomly displaced supercells, with Born charges found by perturbation theory with PBEsol+U, on the crystal as relaxed in that, with a U of 2.8 eV on Cr and 2.4 eV on V.", "The forces are those of the ferromagnetic state that was calculated, at 0 K. Heat that the spins carry is left out, and so is their scattering of phonons. That scattering would lower the lattice's part, above all where the spins are disordered. In our test at 300 K, MnF₂, MnO and MnTe, and NiO and Fe₂O₃ with a U, came out at 0.7 to 1.4 times their measured conductivities, but Cr₂O₃ at 3.4 times.", "The strongest bonds set the cubic forces' share, which says little of a loosely held atom.", "The carriers' medians are weighted by the heat that each mode carries, and that of the free path needn't be the product of the other two. These medians follow whichever modes still carry the heat, so more scattering can raise them.", "Branches are counted from the lowest at each wavevector.", "The phonons' mesh has 1,089 wavevectors, and a listed mode's share of the heat is that of all its equivalent wavevectors together. The modes nearest Γ also stand for the longer waves that the mesh misses, so their shares, and those of the lowest frequencies, depend on the mesh.", "Tunnelling between branches is in the conductivity, and is left out of the shares of the heat and of the medians.", "An element's sites are numbered in the order in which the structure lists them.", "The heat capacity and the diffusivity too are the vibrations' alone.", "Wavevectors q are in the reciprocal axes of the conventional cell.", "The remaining notes are on the crystal's structure and ground state.", "In our tests on oxides, the gap in r²SCAN with a U missed measured ones by 0.5 eV on average, and was about as often too wide as too narrow.", "r²SCAN+U can choose the wrong magnetic order, or give one to a crystal that really has none."], "caution": "The crystal's structure or ground state is in some doubt; see the notes after the results.", "values": {"conductivity_W_per_m_K": 4.9, "conductivity_by_axis_W_per_m_K": {"a": 4.9, "b": 4.9, "c": 5.0}, "isotopically_pure_conductivity_W_per_m_K": 4.9, "conductivity_in_100_nm_grains_W_per_m_K": 3.6, "frequency_below_which_heat_is_carried_in_100_nm_grains_cm-1": {"50%": 83, "90%": 245}, "percent_of_heat_by_the_lowest_three_branches_in_100_nm_grains": 79, "lattice_thermal_diffusivity_mm2_per_s": 1.4, "isochoric_heat_capacity_MJ_per_m3_K": 3.45, "heat_carriers": {"median_free_path_nm": 30, "median_speed_km_per_s": 3.3, "median_lifetime_ps": 7.0, "percent_of_heat_capacity_that_carries_half_the_heat": 0.54}, "frequency_below_which_heat_is_carried_cm-1": {"50%": 67, "90%": 211}, "percent_of_heat_by_frequency_cm-1": {"0 to 50": 36, "50 to 100": 40, "100 to 150": 12, "150 to 200": 2, "200 to 250": 4, "250 to 300": 2, "over 300": 4}, "percent_of_heat_by_branch": {"1": 20, "2": 34, "3": 31, "4": 2, "5": 1, "6": 2, "7 to 30": 10}, "modes_that_carry_the_most_heat": [{"branch": 3, "at": "q = (1/11, 0, 0)", "equivalent_wavevectors": 6, "frequency_cm-1": 47, "speed_km_per_s": 7.0, "lifetime_ps": 25, "percent_of_heat": 9.3}, {"branch": 3, "at": "q = (0, 0, 1/3)", "equivalent_wavevectors": 2, "frequency_cm-1": 50, "speed_km_per_s": 6.0, "lifetime_ps": 35, "percent_of_heat": 4.5}, {"branch": 2, "at": "q = (1/11, 0, 1/3)", "equivalent_wavevectors": 6, "frequency_cm-1": 36, "speed_km_per_s": 3.4, "lifetime_ps": 39, "percent_of_heat": 3.6}, {"branch": 2, "at": "q = (1/11, 0, 0)", "equivalent_wavevectors": 6, "frequency_cm-1": 23, "speed_km_per_s": 3.6, "lifetime_ps": 36, "percent_of_heat": 3.5}, {"branch": 3, "at": "q = (1/11, 0, 1/3)", "equivalent_wavevectors": 6, "frequency_cm-1": 67, "speed_km_per_s": 6.2, "lifetime_ps": 8.5, "percent_of_heat": 2.6}, {"branch": 3, "at": "q = (1/11, 1/11, 0)", "equivalent_wavevectors": 6, "frequency_cm-1": 80, "speed_km_per_s": 6.5, "lifetime_ps": 9.7, "percent_of_heat": 2.5}, {"branch": 1, "at": "q = (0, 1/11, 1/3)", "equivalent_wavevectors": 6, "frequency_cm-1": 34, "speed_km_per_s": 3.4, "lifetime_ps": 26, "percent_of_heat": 2.4}, {"branch": 2, "at": "q = (0, 1/11, 1/3)", "equivalent_wavevectors": 6, "frequency_cm-1": 38, "speed_km_per_s": 3.6, "lifetime_ps": 23, "percent_of_heat": 2.4}], "heat_capacity_weighted_anharmonic_linewidth_percent_of_frequency": 3.8, "cubic_forces_at_classical_thermal_displacements_percent_of_harmonic": 22, "four_phonon_percent_of_heat_carrying_phonons_scattering": 8, "tunnelling_percent_of_conductivity": 12}, "structure": {"cell": {"a": 5.28, "c": 13.884}, "sites": [["In", "3a", 0, 0, 0], ["In", "3a", 0, 0, 0.499], ["Cr", "3a", 0, 0, 0.7122], ["V", "3a", 0, 0, 0.2145], ["O", "9b", 0.0534, 0.7042, 0.7842], ["O", "9b", 0.0547, 0.3533, 0.2852]], "relaxed_in": "r²SCAN+U (U = 1 eV on Cr and 1 eV on V)", "starting_structure": "a calculated one from the Alexandria database"}, "ground_state": {"method": "r²SCAN+U", "program": "dft", "energy_above_hull_meV_per_atom": 46, "magnetic_order": "ferromagnetic", "kind_of_order_is_decided_in_this_method": false}, "notes_on_the_results": {"notes": ["The conductivity would be 8% higher without four-phonon scattering, and unchanged in the relaxation-time approximation.", "Our own correction for the longest sound waves, which phono3py's mesh samples poorly, gives 13% of the conductivity.", "The grains' walls are taken to scatter every phonon. The conductivity in grains includes 0.59 W/(m K) of tunnelling, which was calculated again with the walls' scattering added to the modes' widths.", "Tunnelling isn't calculated again for the mean values without four-phonon scattering and with one isotope of each element, but is held at 0.59 W/(m K).", "By the fitted force constants, the lowest optical mode at Γ is 144 cm⁻¹, moving the atoms mostly along c, with 89% of its kinetic energy on In (45% on In2 and 44% on In1); and the lowest mode of the waves that double the cell, at q = (0, 1/2, 1), is 100 cm⁻¹, moving the atoms mostly along c, with 78% of its kinetic energy on In (40% on In2 and 38% on In1) and 11% on O. A mode can be low because its atoms are heavy, so these shares needn't show which atom is held most loosely.", "A separate calculation of its harmonic spectrum, by frozen waves, found no imaginary mode at its own wavevectors.", "The remaining notes are on the crystal's structure and ground state.", "The magnetic order is undecided, since the lowest states are too close to rank with confidence.", "The gap depends on the order: in r²SCAN+U and on the same k-points, another state, with opposed spins and no net moment, has a gap that is 0.05 eV wider."]}, "run_times": {"this_property": ["Drawing of randomly displaced supercells: 1 s on 4 vCPUs (AMD EPYC).", "r²SCAN+U single point, 146 runs (spin-polarised): from 16 s (30 atoms, 18 k-points) to 84 s (50 atoms, 16 k-points) on 16 vCPUs, summing to 83 min.", "PBEsol+U single point, 5 runs (10 atoms, spin-polarised): from 7 s (4×4×4 k-mesh, light settings) to 26 s (7×7×7 k-mesh) on 4 vCPUs (AMD EPYC), summing to 66 s.", "PBEsol+U search for the lowest filling of the orbitals, 2 runs (10 atoms, 3×3×3 k-mesh, spin-polarised, light settings): 5 to 26 s each on 4 vCPUs (AMD EPYC).", "PBEsol+U relaxation (10 atoms, 98 k-points, spin-polarised, 5 steps): 19 s on 4 vCPUs (AMD EPYC).", "PBEsol+U single point with band energies (10 atoms, 7×7×7 k-mesh, bands at 92 k-points, spin-polarised): 23 s on 16 vCPUs (AMD EPYC).", "PBEsol+U single point with band energies, 2 runs (10 atoms, 7×7×7 k-mesh, spin-polarised): 24 s (bands at 15 k-points) and 32 s (bands at 33 k-points) on 4 vCPUs (AMD EPYC).", "PBEsol+U DFPT permittivity and Born charges with their ground state (10 atoms, 6×6×6 k-mesh, further k-points of its own for the field's response, spin-polarised): 34 s on 16 vCPUs (AMD EPYC).", "phono3py and FourPhonon, phonon Boltzmann transport with three-phonon scattering and randomly sampled four-phonon processes, after a fit of force constants to given forces (10 atoms, 1,089 three-phonon q-points): 5.0 min on 16 vCPUs (AMD EPYC).", "Together these used 24 vCPU-hours."]}}